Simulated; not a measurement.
{"formula": "C15H9F5N2O2", "space_group": "P-1", "property": "refractive index and optical absorption", "method": {"name": "r²SCAN+rVV10 by independent particles, moved to HSE06's gap, without excitons, local fields, phonons or spin–orbit coupling", "program": "dft", "known_error": "In our tests on three crystals of molecules or rare-gas atoms the refractive index was 6 to 9% too high, partly because their relaxed cells are denser than the measured ones."}, "notes": ["Local fields, which are strong in a molecule or a molecular ion, would lower the index most along its bonds, and can halve the birefringence, though they hardly changed a carbonate's.", "The onsets rest on HSE06's gap, which is too narrow in such crystals, and leave out excitons, which lower a real edge and so take back much of that error, or reverse it. In our two tests, that gap lay 0.3 and 0.4 eV above the measured edge of absorption.", "Coordinates of k are in the reciprocal axes of the conventional cell.", "The remaining notes are on the crystal's structure and ground state.", "In a crystal of molecules, the gap in r²SCAN+rVV10 was typically 35 to 45% narrower than by G₀W₀ in our tests."], "caution": "Some of these results are doubtful; see the notes after them.", "structure": {"cell": {"a": 6.002, "b": 6.95, "c": 15.426, "alpha": 93.54, "beta": 96.28, "gamma": 92.44}, "sites": [["C", "2i", 0.0328, 0.2449, 0.3035], ["C", "2i", 0.0409, 0.7574, 0.3617], ["C", "2i", 0.0582, 0.2507, 0.2147], ["C", "2i", 0.0643, 0.7628, 0.2732], ["C", "2i", 0.1263, 0.8252, 0.8538], ["C", "2i", 0.2016, 0.3089, 0.3685], ["C", "2i", 0.1879, 0.7609, 0.0873], ["C", "2i", 0.2203, 0.808, 0.4252], ["C", "2i", 0.2663, 0.3227, 0.1952], ["C", "2i", 0.2725, 0.8196, 0.2481], ["C", "2i", 0.2866, 0.8119, 0.0043], ["C", "2i", 0.4054, 0.3806, 0.3466], ["C", "2i", 0.4274, 0.8631, 0.3993], ["C", "2i", 0.4368, 0.3882, 0.2592], ["C", "2i", 0.454, 0.8687, 0.3114], ["H", "2i", 0.076, 0.274, 0.7758], ["H", "2i", 0.048, 0.6132, 0.9342], ["H", "2i", 0.1205, 0.288, 0.6189], ["H", "2i", 0.1991, 0.8022, 0.4938], ["H", "2i", 0.3072, 0.9686, 0.0029], ["H", "2i", 0.3856, 0.089, 0.7095], ["H", "2i", 0.4545, 0.7546, 0.0052], ["H", "2i", 0.4619, 0.9064, 0.1528], ["H", "2i", 0.4295, 0.1006, 0.5524], ["O", "2i", 0.0133, 0.6613, 0.085], ["O", "2i", 0.2538, 0.9622, 0.841], ["N", "2i", 0.1383, 0.7384, 0.9291], ["N", "2i", 0.3135, 0.8353, 0.1606], ["F", "2i", 0.1599, 0.8177, 0.6703], ["F", "2i", 0.1674, 0.3058, 0.4522], ["F", "2i", 0.3124, 0.329, 0.1123], ["F", "2i", 0.3706, 0.5382, 0.7632], ["F", "2i", 0.4325, 0.5586, 0.5914]], "relaxed_in": "r²SCAN+rVV10", "starting_structure": "a measured one from the Crystallography Open Database"}, "values": {"refractive_index_at_long_wavelengths": 1.76, "electronic_permittivity": 3.09, "refractive_index_at_589_nm": 1.81, "refractive_index_at_589_nm_by_polarisation": {"at 25° from b": 1.5, "at 33° from a": 1.9, "at 26° from c": 1.98}, "birefringence_at_long_wavelengths": 0.422, "birefringence_at_589_nm": 0.48, "abbe_number": 21, "onset_of_direct_absorption_at_1_per_μm_eV": 4.11, "onset_above_band_gap_eV": 0.02, "onset_of_direct_absorption_at_10_per_μm_eV": 4.81, "direct_absorption_at_589_nm_per_μm": 0, "efficiency_of_an_ideal_solar_cell_0.5_μm_thick_by_direct_absorption_percent": 0.0}, "ground_state": {"method": "r²SCAN+rVV10", "program": "dft", "energy_above_hull_meV_per_atom": 313, "magnetic_order": "none"}, "notes_on_the_results": {"notes": ["Every transition is moved up by 0.73 eV, which makes the least direct gap 4.11 eV, as in HSE06. That is also its band gap, to within 0.02 eV.", "The transition across r²SCAN+rVV10's least direct gap, at the zone-boundary point k = (0.5, −0.5, 0), is weak: its Kane energy 2|p|²/m is 0.14 eV, as a mean over polarisations. That is summed over the 2 transitions within about 0.03 eV of the lowest. The first transition at that point whose mean Kane energy is 1 eV or more lies 0.70 eV higher.", "Some polarisation reaches 1 per μm at 4.11 eV, but from 4.36 to 4.68 eV none does, and only at 4.86 eV do they all. The first polarisation lies at 13° from c and the last at 9° from b, 74° apart. In between, the strongest absorption falls back to 0.00 per μm, at 4.52 eV.", "Up to 11 eV, the mean ε₂, smoothed by 0.1 eV, has 6 peaks, of which the lowest in energy and the most prominent are 5.4 at 5.0 eV, 4.4 at 5.3 eV, 4.0 at 6.0 eV and 1.5 at 7.3 eV.", "A weaker band lies below the main absorption, and the onset at 1 per μm may be either's.", "The remaining notes are on the crystal's structure and ground state.", "Its volume ends 8% smaller than in the measured structure from which it began. The calculation leaves out thermal and zero-point expansion."]}, "run_times": {"this_property": ["HSE06 single point with band energies (66 atoms, 9 k-points, bands at 7 k-points): 21 s on 16 vCPUs (AMD EPYC).", "r²SCAN+rVV10 single point with independent-particle optics (66 atoms, 32 k-points, 16-point k-mesh for the optics, 283 bands, k·p interpolation between the k-points): 61 s on 16 vCPUs (Intel Xeon).", "r²SCAN+rVV10 single point with independent-particle optics (66 atoms, 32 k-points, 1 k-point for the optics, 92 empty bands): 52 s on 16 vCPUs (Intel Xeon).", "Together these used 36 vCPU-minutes."]}}